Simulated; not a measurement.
{"formula": "KLi2Cu2As2", "space_group": "R-3m", "property": "optical response and colour of a metal", "method": {"name": "r²SCAN", "program": "dft", "known_error": "In our tests on 21 metals, its reflectance near 633 nm missed the measured one by 4 percentage points in the median, but by 19 to 28 in copper, TiN and AuAl₂, and in an earlier test by 38 in VN."}, "notes": ["The spectrum is that of independent particles, without local fields or spin–orbit coupling. The free electrons' damping isn't calculated, but taken as 0.1 eV. The transitions between bands are smeared by 0.1 eV, and their lifetimes, which would smooth peaks and dips, are left out.", "A reflectance is a flat surface's at normal incidence, and the colour is that of its mirror reflection in daylight. They and ε are means over polarisations. The film is free-standing and has that mean ε, and the sunlight is AM1.5G. The sphere is far smaller than the wavelength, and a value for a range is a mean over photon energy. The dip is the lowest clear local minimum from 390 to 750 nm, and its place is only rough.", "r²SCAN puts the filled d bands of Cu too high, so any transitions from them begin too low, in a true metal by some tenths of an eV.", "The lowest plasmon is taken as the first energy at which ε₁ rises through zero with an ε₂ under 2, or under 5 if that zero is sharp. The strongest peak of energy loss can lie far higher."], "values": {"unscreened_plasma_energy_of_free_electrons_eV": 3.91, "least_unscreened_plasma_energy_over_polarisations_eV": 0.09, "polarisation_of_plasmon_and_onset": "across c", "lowest_plasmon_eV": 1.74, "interband_onset_eV": null, "width_of_clear_window_above_plasmon_eV": 0.09, "reflectance_percent": {"450 nm": 25, "550 nm": 27, "633 nm": 23, "650 nm": 20}, "permittivity_at_633_nm": {"ε1": 5.5, "ε2": 3.5}, "dip_in_reflectance": {"wavelength_nm": 700, "reflectance_percent": 9}, "interband_ε2": {"0.5 eV": 3.3, "0.75 eV": 15, "1 eV": 8.5, "1.25 eV": 1.7, "1.5 eV": 0.71, "2 eV": 3.9, "3 eV": 3.3, "5 eV": 7.1}, "colour_CIELAB": {"L*": 59, "a*": -7, "b*": 2, "C*": 8}, "sunlight_absorbed_by_an_opaque_piece_percent": 58, "daylight_through_a_10_nm_film_percent": 61, "width_of_hyperbolic_range_eV": 1.27, "absorption_of_a_small_sphere_in_water_um2_per_um3": {"400 to 700 nm": 16, "700 to 1350 nm": 16}, "mean_interband_ε2_from_800_to_2500_nm": 6.8}, "structure": {"cell": {"a": 4.097, "c": 27.266}, "sites": [["K", "3a", 0, 0, 0], ["Li", "6c", 0, 0, 0.1404], ["Cu", "6c", 0, 0, 0.431], ["As", "6c", 0, 0, 0.2402]], "relaxed_in": "r²SCAN", "starting_structure": "a calculated one from the Alexandria database"}, "ground_state": {"method": "r²SCAN", "program": "dft", "energy_above_hull_meV_per_atom": 0, "magnetic_order": "none"}, "notes_on_the_results": {"notes": ["The free electrons' plasma energy is 3.91 eV (4.8 across c and 0.1 along c). The plasmon is given for light polarised across c, where the crystal conducts best. With the transitions between bands, the lowest plasmon lies at 1.74 eV, where that polarisation's ε₁ rises through zero and ε₂, with the free electrons' part, is 0.80. By axis, the lowest plasmons are: 1.74 eV across c and 7.81 eV along c.", "Up to 8 eV, the mean ε₂ of the transitions between bands has local peaks of 15 at 0.8 eV, 5.8 at 2.4 eV, 11 at 4.2 eV and 5.0 at 6.9 eV. For light polarised across c, the ε₂ of the transitions between bands is already over 1 at 0.3 eV, the lowest energy that is looked at, so no onset is given. But it falls under 1 higher up. Counting only energies below 5 eV, it stays there longest from 1.51 eV, and that stretch ends at 1.82 eV. It stays under 1 from the plasmon up to 1.82 eV, which is a clear window of 0.09 eV, less than the transitions are smeared by.", "At 633 nm, depending on the polarisation, it reflects 24% across c and 22% along c, a contrast of 2 points.", "Between 0.5 and 5 eV, a small sphere of it in water absorbs with its most prominent peak at 1.60 eV, where its cross-section for each volume is 97 μm² per μm³ and ε is −3.4 + 1.2i for the polarisation that absorbs most. The sphere's plasmon needs ε₁ near −3.5 and a small ε₂.", "From 0.43 eV to 1.70 eV the crystal is hyperbolic: ε₁ is negative for one polarisation and positive for another, and in both larger in size than ε₂. The loss matters least at 1.36 eV, where ε is −9.5 + 2.6i across c and 6.3 + 0.15i along c. Its lower end is set by the positive ε₁, and just beyond it ε is 2.3 + 2.3i along c. Its upper end is set by the negative ε₁, and just beyond it ε is −0.68 + 0.81i across c."]}, "run_times": {"this_property": ["r²SCAN single point with independent-particle optics (7 atoms, 578 k-points, 289-point k-mesh for the optics, 81 bands, k·p interpolation between the k-points): 53 s on 4 vCPUs (Intel Xeon)."]}}